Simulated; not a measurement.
{"formula": "Y6Ag5Al", "space_group": "Cmmm", "property": "Bader charges", "method": {"name": "r²SCAN, with Bader's analysis of the density", "program": "our DFT code", "known_error": "In our tests on over 100 crystals, our DFT code's and VASP's mean charges of an element differed by 0.01 e in the median, and by about 0.3 e at most, in perchlorates, where our DFT code's match a calculation with all the electrons."}, "notes": ["Sites are numbered by element in the order of the structure's list, and are given only where an element's atoms differ by 0.05 e or more.", "A Bader charge is not an oxidation state: in a salt it's usually smaller, and in an alloy it also counts how the atoms share the space.", "Our own script averages the atoms' charges, and gives any maximum of the density on a bond between two like atoms of a non-metal or metalloid to those atoms.", "Electrons between the atoms, as in an electride, count as an atom's unless the density has a maximum there."], "values": {"mean_charges_e": {"Y": 1.57, "Ag": -1.58, "Al": -1.49}, "charges_of_unlike_sites_e": {"Ag1": -1.52, "Ag2": -1.61, "Ag3": -1.59}, "mean_basin_volumes_Å3": {"Y": 17.3, "Ag": 30.4, "Al": 30.6}}, "structure": {"cell": {"a": 5.105, "b": 15.363, "c": 7.308}, "sites": [["Y", "4k", 0, 0, 0.247], ["Y", "8n", 0, 0.3326, 0.2503], ["Ag", "2b", 0.5, 0, 0], ["Ag", "4i", 0, 0.1682, 0], ["Ag", "4j", 0, 0.1596, 0.5], ["Al", "2c", 0.5, 0, 0.5]], "relaxed_in": "r²SCAN", "starting_structure": "a calculated one from the Alexandria database"}, "ground_state": {"method": "r²SCAN", "program": "our DFT code", "energy_above_hull_meV_per_atom": 3, "magnetic_order": "none"}, "run_times": {"this_property": ["Our DFT code, r²SCAN single point with Bader charges (12 atoms, 320 k-points): 9 s on 16 vCPUs (AMD EPYC)."]}}